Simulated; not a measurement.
{"step": "Ru(EtCp)(dmpd)* → Ru(EtCp)* + dmpd*", "covered_by": "CO*, 10 in the cell, or 5.9 a nm²", "abbreviations": {"dmpd": "2,4-dimethylpentadienyl, C7H11", "EtCp": "ethylcyclopentadienyl, C7H9"}, "face": "Ru(10-15)", "about": "Part of a network of reactions for the thermal atomic layer deposition of Ru on itself. The slab was cut from the crystal at rev-vdW-DF2's lattice (a = 2.711, c = 4.276 Å), and is 7.2 Å thick, with its lowest 50% of atoms held. It has narrow (0001) terraces, between steps of both close-packed sorts. In rev-vdW-DF2's tests of this slab with Cl, CO and an adatom, a finer k-mesh than the energies' moved an energy of adsorption by up to 0.01 eV (0.6%), a wider cell (where the site was the same) by 0.01 eV (0.6%), and more held layers by 0.13 eV (7.0%), where the percentages are of those energies' mean size.", "method": "Plane-wave PAW DFT in our DFT code. rev-vdW-DF2 made the structures and vibrations, from starts that learned potentials proposed, and r²SCAN+rVV10, optB88-vdW and RPBE are single points on those structures. optB88-vdW is close kin to rev-vdW-DF2, so their agreement shows little. RPBE has no dispersion, so it binds large fragments too weakly, to the slab and to each other. A star marks what is adsorbed. Energies are electronic, with no zero-point energy unless they say so. PET-MAD ran with D3 dispersion. The slab is Ru100, with its lowest 50 atoms held, in a cell of 1.69 nm² by 25 Å, with a dipole correction. Its k-mesh is 2×2 shifted for structures and 2×2 shifted for energies, which are extrapolated from a Gaussian smearing of 0.2 eV. Each energy had a search for lower electronic states. rev-vdW-DF2's also tested for a magnet, and the other methods have spin only where it found one. In a bond or a structure the slab's atoms are marked (s) and the layer's (l), and z is from the slab's highest atom under the layer alone. Atoms count as bonded within 1.22 times the sum of their covalent radii plus 0.1 Å, and hollows of different stacking aren't told apart. Wavenumbers are with the slab held still, so by the reduced mass the stretch of a bond to one of its atoms is too low, by up to about half where that atom is much the lighter. The layer is held still too, so the stretch of a heavy atom's bond to one of its light atoms can be several times too low. The layer's copies are spectators, and whatever the equation names is added to them. Every structure has that same count, which stay whole on the slab but are arranged anew, and its energy is taken against the layer alone, as its own search arranged it, which needn't be the lowest way. What is added can squeeze the spectators into the rest of a small cell, which can cost more than on a wide face at this coverage. Only a metal atom that is added, bare or in a complex, may bond to spectators, and not if one of its ligands is their like. Any other bond to one counts as another species, and so as another step. Whether such a layer would form, or last at a process's temperature, isn't tested here. Each reactant and product is at its lowest found, in a cell of its own with the whole layer. But Ru(EtCp)(dmpd)* was sought by landing the free molecule, so a lower form may lie behind a barrier. A path may pass through such a form, and the values still count from the given one.", "the_layer_alone_in_rev-vdW-DF2": {"copies_by_their_bonds": {"C to 2 Ru": 10}}, "search": "The learned potential PET-MAD began 32 scans, tried tops in 80 further arrangements of the spectators, and refined the lowest. A further search put DFT's top on the clean face among the spectators. DFT tried only the lowest few paths, and a lower one may exist. Moves between sites, of the spectators too, are taken to be faster than the step.", "known_errors": ["Against 15 barriers of small molecules on Ru, Rh, Ir and NiAl, derived from measurements (three are those of functionals that match molecular beams, one of them RPBE), the mean absolute error was 0.41 eV (46% of the mean size) in rev-vdW-DF2, 0.50 (55%) in r²SCAN+rVV10, 0.35 (39%) in optB88-vdW and 0.16 (18%) in RPBE. On average rev-vdW-DF2 put the 7 from the gas 0.56 eV (77%) too low, the 5 splittings on the surface 0.29 eV (31%) too low and the 3 recombinations 0.28 eV (22%) too high. In rev-vdW-DF2, 29 differences between them of over 0.2 eV (0.87 on average) were 58% off, and 86% had the right sign. So rev-vdW-DF2 missed our pass mark (0.2 eV and 25%, with differences under 50% off and 85% right in sign). RPBE met it. Trends between faces are barely tested. No measured case had a halogen, a precursor or a large ligand, or was on Mo or a silicide.", "In all 26 whole reactions that were checked against tabulated enthalpies (of metal halides, carbonyls and RuO₄), all four methods put the way from the gaseous precursor to the film too far uphill, by a mean 1.6 to 1.9 eV a molecule (47% to 57% of the mean size). Their spread doesn't show this error, and how it's shared among the steps is unknown.", "That check is of clean faces. Among spectators only two values were checked, water's binding among O on Ru and CO's barrier to burning among O on Rh (with 0.44 of a layer, against the measured 0.5), and the mean absolute error was 0.18 eV (20% of the mean size) in rev-vdW-DF2, 0.33 (37%) in r²SCAN+rVV10, 0.18 (21%) in optB88-vdW and 0.27 (30%) in RPBE. These are too few for a pass.", "A lower arrangement may exist. A fragment that is no step's reactant has seldom had such a start.", "Of 161 random states and tops on covered faces, a search twice as long from another seed found one lower by over 0.1 eV for 29 (18%), by 1.12 eV at most, and only a higher one for 25. It found one for 1 of the 2 that had none.", "In 14 random cases with no spin in the narrower cells, VASP's r²SCAN+rVV10 gave the saddles' heights over their two ends within 0.008 eV of this program's on average (1.0% of their mean size), and 0.04 eV at worst."], "outcome": "On the lowest proposed path DFT couldn't converge this step's saddle, so the barrier is only an estimate, which may be too high or too low. The top is no stationary point: DFT relaxed it with its reacting coordinates held where PET-MAD's path was highest, and with springs on any other bond within the adsorbate that was about to part. ", "top_above_the_reactants_eV": {"clean": {"r²SCAN+rVV10": 0.23, "optB88-vdW": 0.13, "RPBE": 0.14}}, "top_above_the_free_molecule_eV": {"clean": {"rev-vdW-DF2": -3.93, "r²SCAN+rVV10": -4.47, "optB88-vdW": -4.04, "RPBE": -1.4}}, "in_rev-vdW-DF2": {"apart": {"Ru(EtCp)(dmpd)*": "Ru to 5 Ru; C to 1 Ru (×3); C to 2 Ru (×3); H to 1 Ru"}, "at_the_top": {"bonds_to_the_slab_Å": {"Ru1–Ru(s)": [2.49, 2.83, 3.0], "C2–Ru(s)": [2.28, 2.44], "C5–Ru(s)": [2.2], "C10–Ru(s)": [2.22], "C12–Ru(s)": [2.28], "C13–Ru(s)": [2.21]}, "own_bonds_Å": {"C2–C5": 1.45, "C5–C6": 1.5, "C5–C10": 1.43, "C10–C12": 1.45, "C12–C13": 1.44, "C12–C16": 1.51, "C20–C24": 1.54, "Ru1–C27": 2.22, "C24–C27": 1.49, "Ru1–C28": 2.23, "C27–C28": 1.44, "Ru1–C30": 2.26, "C28–C30": 1.42, "Ru1–C32": 2.24, "C30–C32": 1.42, "Ru1–C34": 2.19, "C27–C34": 1.44, "C32–C34": 1.43}, "bader_charge_e": 0.35, "bader_charges_e": {"Ru1": 0.5, "C2": -0.24, "C5": -0.07, "C6": 0.02, "C10": -0.11, "C12": -0.07, "C13": -0.19, "C16": 0.02, "C20": 0.04, "C24": 0.07, "C27": -0.06, "C28": -0.09, "C30": -0.07, "C32": -0.08, "C34": -0.1}, "work_function_eV": {"the_layer_alone": 6.59, "with_it": 5.17}, "wavenumbers_cm-1": "23i 43 56 75 83 94 110 123 145 163 165 170 184 190 210 240 245 248 271 303 316 332 341 370 376 384 433 440 445 529 549 566 599 647 650 720 782 788 807 817 841 843 858 862 889 906 915 944 956 964 983 995 1005 1007 1021 1029 1037 1040 1060 1063 1161 1198 1226 1239 1247 1294 1314 1321 1339 1350 1353 1355 1362 1377 1397 1406 1413 1424 1425 1427 1433 1441 1445 1451 1464 2750 2896 2906 2916 2927 2943 2949 2950 3001 3020 3020 3029 3037 3051 3056 3082 3108 3128 3145 3186", "to_the_nearest_spectators_Å": ["Ru1–C(l) 2.07", "H11–O(l) 2.29", "H7–O(l) 2.41"]}}, "notes": ["Where a top lies below the reactants or the products, the barrier is only the rise to the higher of those.", "In RPBE the reactant lies above the free molecule at this structure, so barriers and rates from that state mean little there."], "doubts": ["The barrier to getting through the layer from the gas has no estimate here, and may be what limits this step."], "run_times": ["a search for a fragment's layers with the learned potential PET-MAD (170 atoms): 7,143 s on 16 vCPUs (AMD EPYC).", "anneals by molecular dynamics, and relaxations with a learned potential, and not DFT (120 atoms): 60 s on one shared H100.", "relaxations with a learned potential, and not DFT (120 atoms): 2 s on one shared H100.", "rev-vdW-DF2 relaxation of a slab in our DFT code, 4 runs (120 atoms): 551 to 918 s each on 16 vCPUs (AMD EPYC, Intel Xeon).", "rev-vdW-DF2 single point on a slab in our DFT code, with a search for lower electronic states, 3 runs (120 to 155 atoms): 83 to 1,564 s each on 16 vCPUs (Intel Xeon).", "a search for a fragment's poses with the learned potential PET-MAD (135 atoms): 2,777 s on 16 vCPUs (AMD EPYC).", "a search for a step's saddles with the learned potential PET-MAD, 3 runs (135 to 155 atoms): 1,341 to 2,750 s each on 16 vCPUs (AMD EPYC, Intel Xeon).", "a search for a fragment's poses among spectators with the learned potential PET-MAD (155 atoms): 3,060 s on 16 vCPUs (Intel Xeon).", "rev-vdW-DF2 search for a saddle and its ends in our DFT code, with the learned potential PET-MAD choosing the steps (155 atoms): 10,815 s on 16 vCPUs (AMD EPYC).", "r²SCAN+rVV10 single point on a slab in our DFT code, with a search for lower electronic states, 2 runs (120 to 155 atoms): 519 to 1,995 s each on 16 vCPUs (Intel Xeon).", "optB88-vdW single point on a slab in our DFT code, with a search for lower electronic states, 2 runs (120 to 155 atoms): 222 to 231 s each on 16 vCPUs (Intel Xeon).", "RPBE single point on a slab in our DFT code, with a search for lower electronic states, 2 runs (120 to 155 atoms): 59 to 153 s each on 16 vCPUs (AMD EPYC, Intel Xeon).", "rev-vdW-DF2 force constants of an adsorbate by finite differences in our DFT code, 6 runs (155 atoms): 1,184 to 3,092 s each on 16 vCPUs (AMD EPYC, Intel Xeon)."]}